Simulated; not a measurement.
{"material": "amorphous SiO₂/largely crystalline HfO₂ with an oxide layer of 50% Sc and 50% Y", "family": "dipole layers between amorphous silica and largely crystalline hafnia", "design": {"dopant": "Y", "codopant": "Sc", "share": 50}, "added_cations_1e14_per_cm2": {"Sc": 3.63, "Y": 3.63}, "method": "Learned potentials made this structure. NEP89 quenched the two films, and PET-MAD relaxed them, and then, with every mass set to 25 u, melted the middle of the stack at 5000 K, held it at 3200 K for 4.5 ps, cooled it to 1400 K in 9 ps and then to 100 K, and relaxed it. r²SCAN at 500 eV (PAW, Γ point, dipole correction) then relaxed it for up to 12 steps, towards 0.12 eV/Å. Atoms tagged 0 stayed where the potentials put them, and those tagged 2 moved as one body. The undoped stacks' and crystalline oxides' values were calculated beforehand in the DFT code, with the same PAW files. A threshold shift is the vacuum step of a blank, which is the same stack with a layer of HfO₂, less this stack's.", "check_against_measurements": "This method missed its check: for six elements, differences between mean shifts were 0.32 V off, where 0.25 was allowed and predicting no change gives 0.44. That supports a large change's direction, and not its size. The other quantities are unchecked. Measured with Sc alone, in other stacks: −0.05 V for a whole film of its oxide, with fixed charge taken out (Adachi et al., ECS Transactions 11(4), 157, 2007). Measured with Y alone, in other stacks: −0.14 V for 0.1 nm of its oxide, and −0.22 V for 0.7 nm (Zheng et al., IEEE Transactions on Electron Devices, 2022).", "limits": "There is no silicon channel, gate metal or fixed charge, and the layer was put at the interface by hand. The potentials have no explicit long-range electrostatics. PET-MAD's energies favour large dipoles more than r²SCAN's do, so it probably exaggerates differences between layers. The slab's free faces can set its gap. The melt's height is fixed by an assumed volume for each oxide, which the added thickness mostly repeats.", "note": "This is one small glass. Its step scatters from glass to glass by 0.6 to 1.2 V, depending on the layer, so only the mean of many is a prediction. A state's shares are as the DFT code divides it among the atoms, and another division would give other shares.", "zero_of_the_shifts": "The blank only adds HfO₂ to HfO₂, which should shift nothing, yet its vacuum step lies 0.26 ± 0.05 V from that of the stack with no layer, for an unknown cause. So the zero of these shifts is unsure by about that much, and those from the blank were mostly more negative than the measured ones.", "threshold_shift_of_all_cells_V": {"mean": -0.287, "standard_error": 0.081, "cells": 128, "mean_from_the_stack_with_no_layer": -0.023}, "r2SCAN": {"vacuum_step_hafnia_less_silica_eV": -1.261, "slab_gap_eV": 4.47, "highest_filled_state_shares": {"O": 0.93, "Si": 0.0, "Hf": 0.02, "Sc": 0.03, "Y": 0.02}, "lowest_empty_state_shares": {"O": 0.4, "Si": 0.0, "Hf": 0.6, "Sc": 0.0, "Y": 0.0}, "threshold_shift_V": -0.259, "largest_force_left_eV_per_angstrom": 0.071, "dopants": {"Sc": {"effective_coordination_number": 4.02, "oxygen_bond_angstrom": 2.008, "share_of_its_oxygens_on_Si": 0.6, "share_of_its_oxygens_on_Hf": 0.27}, "Y": {"effective_coordination_number": 4.69, "oxygen_bond_angstrom": 2.253, "share_of_its_oxygens_on_Si": 0.5, "share_of_its_oxygens_on_Hf": 0.36}}, "Si_O_Si_bridges": 41, "oxygens_on_one_Si": 14, "O_O_bonds": 0}, "structure_from_the_learned_potentials": {"cell_angstrom": [10.5, 10.5, 29.0], "elements": "O Si O Si O O O Si O O Si Si O O Si Si O Si O Si O O O O O O Si O O Si Si O Si O O O O O O O O O Si O Si Si Si Si O O O O O O O O Si Si O O O O Si Si O O Si O O O O Si O O Hf O Hf O O O O O O O Hf Hf O Hf O O O O O O O O O O O Hf O Hf O O O Hf Hf O Hf O Hf O O O O Hf O O O O O Hf Hf Hf O Hf O Hf O O O O O Hf Hf O Hf Hf Hf O Hf O Hf O Sc O O O Sc Sc O O O Y Y O O Y O O Sc O O Y", "tags": "10011010111001110001011000111001110010000001100101111000100010110011111012112111111111122212211122222221211122212221212122211111222121122221112211111111111111111111", "positions_angstrom": [[6.226, 4.636, 10.922], [8.084, 5.656, 6.593], [2.458, 1.23, 7.79], [0.809, 1.078, 12.045], [4.082, 6.17, 9.934], [4.621, 7.228, 5.498], [2.463, 3.085, 9.845], [8.967, 0.831, 7.178], [7.438, 0.321, 15.315], [5.802, 8.455, 10.606], [2.849, 3.275, 11.397], [7.81, 8.662, 6.795], [7.625, 8.585, 8.428], [8.104, 6.569, 10.587], [3.078, 6.332, 11.203], [6.682, 9.316, 9.567], [8.011, 5.58, 8.222], [2.859, 3.557, 5.76], [8.404, 7.239, 6.266], [10.251, 3.175, 15.46], [5.014, 1.647, 7.236], [7.021, 6.366, 15.555], [7.453, 10.468, 10.464], [6.356, 9.006, 6.163], [0.539, 3.223, 7.958], [4.599, 8.04, 7.962], [5.91, 3.037, 11.031], [9.36, 4.377, 10.369], [6.259, 6.846, 12.503], [5.016, 5.669, 5.912], [3.93, 6.607, 8.388], [5.225, 9.255, 13.181], [1.222, 7.38, 9.201], [1.843, 9.665, 16.211], [9.648, 1.973, 6.229], [4.716, 5.544, 7.49], [9.736, 9.55, 10.791], [10.43, 6.488, 8.946], [6.643, 5.344, 5.828], [5.637, 10.237, 8.752], [2.336, 6.854, 8.146], [2.965, 3.714, 7.372], [6.07, 1.26, 8.383], [5.921, 2.341, 9.578], [6.932, 7.722, 16.381], [10.417, 3.417, 6.439], [4.815, 8.59, 6.432], [8.676, 0.025, 11.529], [9.85, 0.458, 8.472], [1.232, 0.594, 10.53], [8.194, 10.143, 12.989], [1.745, 2.422, 12.272], [1.712, 7.034, 10.714], [3.967, 4.629, 5.165], [7.546, 1.38, 7.736], [0.984, 8.976, 9.037], [5.291, 8.075, 12.104], [3.644, 0.997, 6.647], [3.87, 9.921, 6.217], [9.304, 4.615, 6.208], [4.395, 2.78, 11.673], [1.226, 3.705, 5.457], [9.044, 5.727, 9.503], [7.128, 5.804, 11.644], [8.76, 9.914, 6.39], [3.258, 1.998, 5.401], [0.192, 10.199, 9.635], [3.781, 7.419, 12.18], [7.027, 2.375, 12.011], [1.29, 3.49, 15.985], [7.958, 5.037, 12.809], [2.073, 2.758, 8.324], [1.56, 5.249, 20.106], [3.306, 9.172, 22.013], [8.653, 3.9, 18.593], [8.537, 7.812, 20.107], [1.554, 8.058, 22.298], [10.321, 5.06, 18.263], [3.13, 6.71, 15.12], [4.571, 3.918, 16.353], [5.087, 2.53, 20.028], [8.55, 5.314, 20.038], [3.144, 2.578, 18.169], [4.911, 5.278, 19.624], [3.38, 1.186, 19.683], [3.204, 6.497, 19.642], [6.852, 2.917, 14.824], [10.305, 0.145, 23.401], [8.554, 4.242, 23.827], [5.052, 4.242, 23.835], [1.632, 0.021, 19.601], [8.556, 1.437, 23.776], [1.557, 9.496, 23.825], [5.104, 7.775, 20.09], [8.954, 3.823, 16.355], [1.544, 7.804, 20.135], [10.304, 9.172, 22.012], [8.553, 9.494, 23.827], [5.054, 6.685, 23.778], [3.306, 5.392, 23.403], [10.302, 1.395, 21.816], [3.306, 0.142, 23.404], [1.551, 6.686, 23.77], [8.496, 2.559, 20.154], [1.55, 1.438, 23.774], [10.332, 1.096, 19.684], [10.342, 6.481, 19.735], [3.69, 0.056, 17.91], [6.805, 0.143, 23.403], [3.307, 3.922, 22.012], [8.553, 2.807, 22.301], [8.601, 0.023, 19.971], [6.8, 3.923, 22.014], [3.306, 1.396, 21.821], [5.055, 9.493, 23.83], [1.457, 3.848, 18.641], [6.799, 6.646, 21.821], [6.854, 10.157, 18.218], [6.802, 9.174, 22.011], [1.575, 2.5, 20.208], [10.304, 6.645, 21.817], [8.553, 8.058, 22.301], [6.803, 5.391, 23.405], [1.487, 9.078, 18.145], [6.875, 2.389, 18.05], [8.629, 9.059, 18.45], [4.171, 0.614, 14.894], [5.069, 9.106, 18.445], [1.557, 4.244, 23.827], [3.306, 6.646, 21.82], [5.058, 1.436, 23.779], [9.809, 3.722, 13.986], [8.556, 6.684, 23.771], [5.149, 3.765, 18.229], [6.754, 6.311, 19.708], [10.306, 3.92, 22.012], [5.054, 8.055, 22.302], [1.556, 2.807, 22.3], [10.305, 5.392, 23.4], [10.17, 10.312, 17.988], [6.823, 1.096, 19.721], [6.892, 4.883, 18.178], [5.054, 2.805, 22.304], [6.803, 1.397, 21.819], [7.768, 1.939, 16.238], [2.814, 5.271, 17.94], [3.28, 7.97, 18.198], [10.315, 2.539, 18.309], [7.732, 4.682, 14.811], [8.964, 3.431, 12.065], [2.783, 4.855, 11.83], [9.859, 1.588, 15.584], [5.063, 10.482, 20.008], [3.716, 8.739, 14.97], [2.759, 1.253, 16.24], [6.866, 7.562, 18.077], [5.499, 8.544, 16.287], [6.088, 0.857, 13.769], [8.342, 8.574, 16.317], [9.637, 1.458, 11.702], [2.991, 5.034, 15.953], [0.703, 0.139, 13.321], [10.379, 7.807, 18.178], [9.468, 10.083, 14.829]]}, "structure_after_r2SCAN": {"cell_angstrom": [10.5, 10.5, 29.0], "elements": "O Si O Si O O O Si O O Si Si O O Si Si O Si O Si O O O O O O Si O O Si Si O Si O O O O O O O O O Si O Si Si Si Si O O O O O O O O Si Si O O O O Si Si O O Si O O O O Si O O Hf O Hf O O O O O O O Hf Hf O Hf O O O O O O O O O O O Hf O Hf O O O Hf Hf O Hf O Hf O O O O Hf O O O O O Hf Hf Hf O Hf O Hf O O O O O Hf Hf O Hf Hf Hf O Hf O Hf O Sc O O O Sc Sc O O O Y Y O O Y O O Sc O O Y", "tags": "10011010111001110001011000111001110010000001100101111000100010110011111012112111111111122212211122222221211122212221212122211111222121122221112211111111111111111111", "positions_angstrom": [[6.259, 4.664, 10.871], [8.084, 5.656, 6.593], [2.458, 1.23, 7.79], [0.872, 1.14, 11.951], [4.088, 6.174, 9.927], [4.621, 7.228, 5.498], [2.484, 3.155, 9.822], [8.967, 0.831, 7.178], [7.734, 0.47, 15.27], [5.842, 8.44, 10.572], [2.892, 3.348, 11.368], [7.81, 8.662, 6.795], [7.625, 8.585, 8.428], [8.133, 6.599, 10.566], [3.102, 6.387, 11.2], [6.703, 9.332, 9.561], [8.011, 5.58, 8.222], [2.859, 3.557, 5.76], [8.404, 7.239, 6.266], [10.514, 3.378, 15.263], [5.014, 1.647, 7.236], [7.287, 6.592, 15.404], [7.49, 10.473, 10.459], [6.356, 9.006, 6.163], [0.539, 3.223, 7.958], [4.599, 8.04, 7.962], [5.94, 3.07, 11.0], [9.368, 4.376, 10.314], [6.277, 6.853, 12.482], [5.016, 5.669, 5.912], [3.93, 6.607, 8.388], [5.347, 9.322, 13.119], [1.222, 7.382, 9.2], [2.067, 9.894, 16.044], [9.648, 1.973, 6.229], [4.716, 5.544, 7.49], [9.796, 9.57, 10.78], [10.43, 6.488, 8.946], [6.643, 5.344, 5.828], [5.637, 10.237, 8.752], [2.336, 6.854, 8.146], [2.965, 3.714, 7.372], [6.07, 1.26, 8.383], [5.924, 2.349, 9.561], [7.217, 7.95, 16.219], [10.417, 3.417, 6.439], [4.815, 8.59, 6.432], [8.736, 0.047, 11.499], [9.85, 0.458, 8.472], [1.265, 0.669, 10.43], [8.318, 10.175, 12.972], [1.789, 2.48, 12.216], [1.717, 7.053, 10.714], [3.967, 4.629, 5.165], [7.546, 1.38, 7.736], [0.984, 8.976, 9.037], [5.344, 8.11, 12.081], [3.644, 0.997, 6.647], [3.87, 9.921, 6.217], [9.304, 4.615, 6.208], [4.426, 2.849, 11.639], [1.226, 3.705, 5.457], [9.05, 5.738, 9.488], [7.146, 5.83, 11.605], [8.76, 9.914, 6.39], [3.258, 1.998, 5.401], [0.22, 10.219, 9.608], [3.82, 7.5, 12.126], [7.067, 2.406, 11.961], [1.56, 3.716, 15.761], [8.004, 5.064, 12.738], [2.073, 2.758, 8.324], [1.869, 5.518, 19.89], [3.608, 9.438, 21.801], [8.951, 4.164, 18.396], [8.839, 8.067, 19.915], [1.856, 8.323, 22.087], [10.626, 5.309, 18.057], [3.319, 6.935, 14.972], [4.965, 4.279, 16.131], [5.36, 2.8, 19.821], [8.861, 5.57, 19.839], [3.436, 2.828, 17.917], [5.217, 5.546, 19.438], [3.679, 1.458, 19.468], [3.516, 6.753, 19.426], [7.135, 3.002, 14.709], [10.607, 0.41, 23.19], [8.855, 4.508, 23.616], [5.354, 4.507, 23.623], [1.923, 0.297, 19.41], [8.858, 1.702, 23.564], [1.858, 9.762, 23.613], [5.398, 8.04, 19.886], [9.234, 4.032, 16.175], [1.854, 8.074, 19.917], [10.606, 9.438, 21.8], [8.855, 9.76, 23.615], [5.356, 6.951, 23.566], [3.608, 5.658, 23.192], [10.603, 1.661, 21.605], [3.608, 0.407, 23.192], [1.853, 6.952, 23.558], [8.798, 2.815, 19.944], [1.852, 1.703, 23.562], [10.617, 1.361, 19.482], [10.642, 6.726, 19.529], [3.955, 0.295, 17.715], [7.106, 0.408, 23.192], [3.609, 4.188, 21.801], [8.854, 3.072, 22.09], [8.89, 0.283, 19.782], [7.102, 4.189, 21.802], [3.608, 1.661, 21.61], [5.357, 9.759, 23.619], [1.762, 4.107, 18.435], [7.101, 6.912, 21.61], [7.151, 10.416, 18.037], [7.104, 9.44, 21.8], [1.883, 2.772, 19.992], [10.606, 6.91, 21.605], [8.855, 8.323, 22.089], [7.105, 5.657, 23.194], [1.772, 9.325, 17.997], [7.149, 2.652, 17.872], [8.918, 9.309, 18.283], [4.387, 0.812, 14.767], [5.356, 9.37, 18.253], [1.859, 4.51, 23.615], [3.607, 6.911, 21.608], [5.36, 1.702, 23.568], [10.029, 3.872, 13.795], [8.857, 6.949, 23.559], [5.435, 4.051, 18.023], [7.056, 6.561, 19.517], [10.607, 4.186, 21.8], [5.356, 8.321, 22.091], [1.858, 3.072, 22.088], [10.607, 5.658, 23.189], [10.456, 10.556, 17.806], [7.11, 1.356, 19.524], [7.195, 5.147, 17.989], [5.355, 3.071, 22.092], [7.105, 1.663, 21.608], [8.092, 2.094, 16.128], [3.16, 5.488, 17.747], [3.58, 8.215, 17.969], [10.615, 2.786, 18.099], [7.877, 4.829, 14.739], [9.015, 3.469, 12.022], [2.823, 4.912, 11.846], [10.17, 1.786, 15.418], [5.349, 10.749, 19.807], [3.913, 8.941, 14.927], [2.94, 1.465, 16.056], [7.159, 7.817, 17.908], [5.799, 8.788, 16.125], [6.332, 0.93, 13.74], [8.654, 8.748, 16.163], [9.69, 1.485, 11.649], [3.285, 5.243, 15.744], [0.851, 0.162, 13.191], [10.675, 8.054, 17.992], [9.749, 10.22, 14.748]]}, "run_times": ["melt and quench of 2 cells with the learned potential PET-MAD, 64 runs (164 atoms): 2,066 to 5,312 s each on 4 vCPUs (AMD EPYC, Intel Xeon).", "r²SCAN relaxation, 128 runs (164 atoms): 88 to 698 s each on 16 vCPUs (AMD EPYC, Intel Xeon).", "HSE06 single point, 4 runs (164 atoms): 453 to 908 s each on 16 vCPUs (AMD EPYC, Intel Xeon)."]}